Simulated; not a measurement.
{"formula": "NaHfO(AsO4)", "space_group": "C2/c", "property": "effective masses", "method": {"name": "r²SCAN without spin–orbit coupling or phonons, as the bare bands' conductivity masses, averaged over each edge's carriers at 300 K", "program": "The DFT code and BoltzTraP2 26.3.1", "known_error": "In our tests against HSE06 with spin–orbit coupling, r²SCAN's mean masses were 8% off for the electrons of 12 semiconductors and 13% off for the holes of nine, which were mostly too light."}, "notes": ["A carrier's mass is the harmonic mean over directions.", "The distance to the next band is the least at one k-point, among the states within 0.1 eV of the edge.", "Values are capped at 50 mₑ. A heavier mass is only rough, and the interpolation's noise can make it far too light.", "The remaining notes are on the crystal's structure and ground state.", "The gap in r²SCAN is typically 20 to 30% too narrow, by our tests."], "structure": {"cell": {"a": 6.979, "b": 8.991, "c": 7.497, "beta": 114.52}, "sites": [["Na", "4e", 0, 0.3248, 0.25], ["Hf", "4a", 0, 0, 0], ["As", "4e", 0, 0.6771, 0.25], ["O", "4e", 0, 0.0752, 0.25], ["O", "8f", 0.0991, 0.2161, 0.6228], ["O", "8f", 0.1818, 0.4375, 0.9094]], "relaxed_in": "r²SCAN", "starting_structure": "a calculated one from the Alexandria database"}, "values": {"electron_mass_mₑ": 0.51, "electron_masses_by_direction_mₑ": {"along b": 0.44, "at 13° from [101]": 0.49, "at 8° from [10−1]": 0.65}, "electron_density_of_states_mass_mₑ": 0.51, "effective_density_of_conduction_states_at_300_K_per_cm3": 9e+18, "conduction_bottom_at": "Γ", "distance_to_the_next_conduction_band_eV": 1.41, "hole_mass_mₑ": 0.9, "hole_masses_by_direction_mₑ": {"along c": 0.3, "along b": "over 50", "normal to the bc plane": "over 50"}, "hole_density_of_states_mass_mₑ": 8.5, "effective_density_of_valence_states_at_300_K_per_cm3": 6.2e+20, "valence_top_at": "Γ", "distance_to_the_next_valence_band_eV": 0.17}, "ground_state": {"method": "r²SCAN", "program": "dft", "energy_above_hull_meV_per_atom": 0, "magnetic_order": "none"}, "notes_on_the_results": {"notes": ["Holes, whose edge lies at Γ: 0.30 mₑ along c, 520 along b and 1000 normal to the bc plane, with a harmonic mean of 0.90. Their density-of-states mass, with all bands and valleys, is 8.52 mₑ. At the edge's own wavevector, the next band lies 0.29 eV lower. Among the states within 0.1 eV of the edge, that vertical distance falls to about 0.17 eV."]}, "run_times": {"this_property": ["r²SCAN single point with band energies, 5 runs (16 atoms, 45 k-points): from 9 s (bands at 88 k-points) to 17 s (bands at 264 k-points) on 16 vCPUs (AMD EPYC), summing to 74 s.", "BoltzTraP2, band interpolation and Boltzmann transport (16 atoms, 4 bands, 605 irreducible k-points): 11 s on 4 vCPUs (AMD EPYC).", "Together these used 20 vCPU-minutes."]}}